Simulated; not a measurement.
{"formula": "PtS2", "space_group": "P-3m1", "property": "an insulator's quasiparticle gap, as photoemission measures it", "method": {"name": "G₀W₀, starting from the crystal as relaxed in r²SCAN+rVV10", "program": "dft", "settings": {"start": "r²SCAN"}, "as_run": ["G₀W₀ from r²SCAN, by the DFT code, on the structure that r²SCAN+rVV10 relaxed in the DFT code, with the screening's full dependence on frequency and without spin–orbit coupling or phonons."], "by_quantity": ["band gap, least direct gap: G₀W₀ from r²SCAN"], "in_general": "One step of many-body perturbation theory corrects a starting functional's band edges for screened exchange and correlation. Excitons, phonons and spin–orbit coupling, which usually lower absorption edges, are left out. Started from r²SCAN it averaged 0.1 eV above 24 simple solids' measured gaps, and started from HSE06 0.3, scattering by 0.2. From r²SCAN, shallow filled d levels left gaps too narrow, by 1.4 eV in CuCl and 0.5 in ZnO, probably partly because our basis is incomplete. The DFT code calculates the quasiparticle levels. Our own scripts extrapolate them in plane waves and k-points, interpolate the corrections onto the crystal's denser bands, and for heavy atoms may estimate spin–orbit coupling from its effect in r²SCAN."}, "notes": ["G₀W₀ from r²SCAN, by the DFT code, on the structure that r²SCAN+rVV10 relaxed in the DFT code, with the screening's full dependence on frequency and without spin–orbit coupling or phonons."], "caution": "Some of these results are doubtful; see the notes after them.", "values": {"band_gap_by_G₀W₀_from_r²SCAN_in_eV": 1.18, "least_direct_gap_by_G₀W₀_from_r²SCAN_in_eV": 1.47, "excess_of_the_least_direct_gap_over_the_band_gap_by_G₀W₀_from_r²SCAN_in_eV": 0.29}, "structure": {"cell": {"a": 3.552, "c": 5.127}, "sites": [["Pt", "1a", 0, 0, 0], ["S", "2d", "1/3", "2/3", 0.2391]], "relaxed_in": "r²SCAN+rVV10", "starting_structure": "a measured one from the Crystallography Open Database"}, "notes_on_the_results": {"notes": ["Band gap by G₀W₀: 1.18 eV, indirect, from Γ to a point near k = (0.01, 0.28, 0.3). The least direct gap is 1.47 eV, at a point near k = (0, 0.26, 0.28). In r²SCAN+rVV10 the valence-band top is at a point near k = (0, 0.17, 0.17), where G₀W₀'s band is too near its own top to tell which is higher. Here k is in the reciprocal axes of the conventional cell.", "In r²SCAN without rVV10, G₀W₀'s two edge states lie 0.81 eV apart. With bare exact exchange in place of r²SCAN's exchange and correlation they would lie 5.5 eV apart, so screening takes back 4.3 eV. The quasiparticles' weights Z are 0.74 at the top and 0.76 at the bottom.", "Convergence: 288 k-points, with the screening and the empty bands cut off at 100 eV, give an unconverged 1.34 eV. Extrapolating the mesh, from 144 and 288 points, changes that by −0.01 eV. Extrapolating the basis, by runs with harder PAW files and cutoffs of up to 600 eV on a coarser mesh, changes it by −0.15 eV. An edge lies between the mesh's points, where the correction is interpolated. The numerical error is about ±0.07 eV, mostly from the basis.", "Spin–orbit coupling widens r²SCAN's gap by 0.05 eV, and with its effect on each edge G₀W₀ would give about 1.24 eV."], "on_the_method": {"caveats": ["An edge lies between the mesh's points, where the correction is interpolated. The numerical error is about ±0.07 eV, mostly from the basis."], "uncertainty_of_the_calculation": {"band gap": "0.07 eV"}}}, "run_times": {"this_calculation": ["G₀W₀@r²SCAN quasiparticle energies with their ground state, 5 runs (3 atoms): from 3 s (9 k-points, 142 bands, 100 eV screening cutoff) to 14 min (288 k-points, 142 bands, 100 eV screening cutoff) on 4 vCPUs (Intel Xeon), summing to 18 min.", "G₀W₀@r²SCAN quasiparticle energies with their ground state (3 atoms, 9 k-points, 1,885 bands, 600 eV screening cutoff): 3.0 min on 16 vCPUs (Intel Xeon).", "r²SCAN+rVV10 single point with band energies, 2 runs (3 atoms, 450 k-points): 9 s (bands at 45 k-points) and 9 s (bands at 4 k-points) on 4 vCPUs (Intel Xeon).", "r²SCAN single point, 2 runs (3 atoms): 2 s (240 k-points) and 7 s (864 k-points) on 4 vCPUs (Intel Xeon).", "r²SCAN single point with band energies, 4 runs (3 atoms, 450 k-points): from 3 s (bands at 5 k-points) to 11 s (bands at 232 k-points) on 4 vCPUs (Intel Xeon), summing to 24 s.", "r²SCAN+SOC single point with band energies (3 atoms, 288 k-points, with a search for the band edges over many further k-points): 72 s on 4 vCPUs (Intel Xeon).", "Together these used 2.1 vCPU-hours."]}}